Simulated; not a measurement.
{"formula": "CaAu4Zn2", "space_group": "I4/mmm", "property": "electric field gradients and quadrupole couplings", "method": {"name": "r²SCAN", "program": "dft", "known_error": "These runs use's own PAW data, which differ from the ground state's."}, "notes": ["The gradients are for atoms at rest. Vzz is the tensor's principal value of largest size. A coupling is the size of eQVzz/h, for the isotope's tabulated quadrupole moment Q (Stone, IAEA, INDC(NDS)-0833, 2021).", "Spin–orbit coupling is left out, which can move the gradients at and beside Au. In our tests it moved some heavy elements' by next to nothing, and Bi's in Bi₂Se₃ by over half."], "caution": "Some of these results are doubtful; see the notes after them.", "values": {"sites": {"Ca": {"Vzz_1e21_V_per_m2": 0.66, "asymmetry": 0.0, "isotope": "43Ca", "quadrupole_coupling_size_MHz": 0.649, "highest_NQR_line_MHz": 0.139}, "Au": {"Vzz_1e21_V_per_m2": 16.0, "asymmetry": 0.19, "Vzz_axis": "at right angles to c (towards a neighbouring Ca)", "isotope": "197Au", "quadrupole_coupling_size_MHz": 211, "highest_NQR_line_MHz": 106}, "Zn": {"Vzz_1e21_V_per_m2": -0.17, "asymmetry": 0.0, "isotope": "67Zn", "quadrupole_coupling_size_MHz": 0.498, "highest_NQR_line_MHz": 0.149}}}, "structure": {"cell": {"a": 6.94, "c": 5.306}, "sites": [["Ca", "2a", 0, 0, 0], ["Au", "8h", 0.2994, 0.2994, 0], ["Zn", "4d", 0, 0.5, 0.25]], "relaxed_in": "r²SCAN", "starting_structure": "a calculated one, made by putting other elements into a structure from the Materials Project or the Crystallography Open Database and relaxing it with the learned potential PET-OMat"}, "ground_state": {"method": "r²SCAN", "program": "dft", "energy_above_hull_meV_per_atom": 0, "magnetic_order": "none"}, "notes_on_the_results": {"notes": ["By Löwdin's projections in the DFT code, Au's d orbitals hold 9.76 electrons, and dxy + dx²−y² − (dxz + dyz)/2 − dz² is 0.00, with z along the axis of Vzz. These counts move charge from anions to cations, so they compare only between sites with like neighbours, and to about 0.03 electron. A positive imbalance makes Vzz more positive, but uneven p orbitals, which aren't counted, often outweigh it.", "The gradient at Au is less sure than the known error says. Those of linear gold(I) were 11 to 38% too small, and those of square-planar gold(III) up to 1.9 mm/s off, most of all where the measured one is near zero.", "At Ca and Zn, a coarser mesh of k-points may change the gradient by up to a quarter, or by 0.04 × 10²¹ V/m² where it is small."]}, "run_times": {"this_property": ["r²SCAN single point with electric field gradients (7 atoms, 16×16×16 k-mesh): 56 s on 4 vCPUs (Intel Xeon).", "r²SCAN single point with electric field gradients on a coarser k-mesh as a check (7 atoms, 1,536 k-points): 41 s on 4 vCPUs (Intel Xeon).", "r²SCAN single point (7 atoms, 720 k-points): 19 s on 4 vCPUs (AMD EPYC).", "Together these used 7.7 vCPU-minutes."]}}